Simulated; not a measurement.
{"formula": "BiO2", "space_group": "P4_2/mnm", "property": "lattice thermal conductivity", "of": {"temperature_K": 300}, "method": {"name": "harmonic phonons by finite displacements in r²SCAN", "program": "Our DFT code for the forces and phonopy 4.13 for the interpolation, with our own scripts for the force constants and sums", "known_error": "In our tests of r²SCAN, 11 of 136 crystals with a measured structure had an imaginary mode, and in 7 crystals whose lowest mode was at 20i to 73i cm⁻¹, VASP's lay within 9 cm⁻¹ of it."}, "notes": ["The electrons are smeared by 0.15 eV, which weakens any anomaly that comes from the Fermi surface.", "In a metal an imaginary mode can depend on the functional: in our test on a compound without moments, one of about 70i cm⁻¹ in r²SCAN was a real 75 in PBEsol.", "The k-points can move a metal's low modes far: in our tests a denser mesh raised one by half in one metal, and made a large imaginary one real in another.", "Wavevectors q are in the reciprocal axes of the conventional cell.", "The vibrations are calculated without spin–orbit coupling, which can shift them with such heavy atoms."], "caution": "Some of these results are doubtful; see the notes after them.", "structure": {"cell": {"a": 5.105, "c": 3.53}, "sites": [["Bi", "2a", 0, 0, 0], ["O", "4f", 0.3072, 0.3072, 0]], "relaxed_in": "r²SCAN", "starting_structure": "a calculated one from the Materials Project"}, "values": {"conductivity_W_per_m_K": null}, "ground_state": {"method": "r²SCAN", "program": "our DFT code", "energy_above_hull_meV_per_atom": 96, "magnetic_order": "none"}, "notes_on_the_results": {"notes": ["No conductivity was calculated, since the Boltzmann equation needs every phonon to be real.", "The imaginary modes weren't calculated again with more k-points, although too few can make one where the bands are steep.", "There are imaginary modes at 7 of the 10 wavevectors that were calculated. The lowest calculated mode is 402i cm⁻¹ at q = (1/4, 1/4, 1/2). It has 99% of its kinetic energy on O, and moves the atoms mostly along c. O moves furthest. So the crystal, as calculated, would distort at 0 K.", "The remaining notes are on the crystal's structure and ground state.", "The crystal's relaxation began in space group Imma with 12 atoms in the primitive cell, and ended within 0.03 Å of the higher symmetry of space group P4_2/mnm.", "The crystal lies 96 meV per atom above another structure of this formula, a measured one (COD 9009765) in space group C2/c.", "By the formula's charges, its Bi has a partly filled s shell, so in the real crystal those ions may split into two valences and open a gap. In our tests BaBiO₃, SrBiO₃ and BiO₂ were metals with one Bi site, but had gaps in lower forms with two."]}, "run_times": {"this_property": ["Our DFT code, r²SCAN single point (6 atoms, 1,024 k-points): 17 s on 4 vCPUs (AMD EPYC).", "Our DFT code, r²SCAN single point, 32 runs: from 11 s (6 atoms, 1,024 k-points) to 83 s (24 atoms, 256 k-points) on 16 vCPUs (AMD EPYC), summing to 23 min.", "phonopy, phonon spectrum and thermal properties from given force constants (6 atoms): 2 s on 4 vCPUs (AMD EPYC).", "phonopy, phonon density of states from given force constants (6 atoms): 2 s on 4 vCPUs (AMD EPYC).", "Together these used 6.1 vCPU-hours."]}}